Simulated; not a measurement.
{"what": "The passage of one V atom through monolayer GaS with no defect.", "series": ["Metals through monolayer GaS with no defect (the metal changes)", "V through openings in monolayer GaS (the opening changes)", "V through sheets with no defect (the sheet changes)"], "method": "Plane-wave PAW DFT in our DFT code, with a smooth cutoff about 390 eV, Gaussian smearing of 0.01 eV, a dipole correction and a search for lower electronic states at each minimum and top. Structures, and every value that names no other method, are from r²SCAN+rVV10 on Γ alone, at its own lattice constant. The values of HSE06+rVV10, rev-vdW-DF2, RPBE are single points at those structures, and not their own minima or saddles. HSE06's rVV10 has our DFT code's own fitted damping. RPBE has no dispersion. Each value under energies includes the change that r²SCAN+rVV10 gave on a Γ-centred 3×3 k-mesh. The periodic cell is neutral, with one guest, and the sheet free-standing, with no substrate, metal film or field. Energies are static, with no zero-point or thermal terms, and with collinear spin and no spin–orbit coupling.", "search": "The learned potential PET-MAD-S 1.6 proposed the structures: it dropped the atom on up to ten spots of each face (or of one, where they're alike) and put it at 16 random places in the sheet, all within 2.7 Å of the cell's middle, and relaxed 4 ways through, of which 2 had their minima relaxed in DFT. The minima and tops given here were then relaxed in r²SCAN+rVV10, with every atom free and the cell fixed, the tops by a climbing elastic band. The atom was also dropped on any of the usual sites that those lacked in r²SCAN+rVV10 itself. The path is the lowest over all those hops, which may be joined through copies by symmetry. Hops that looked far lower than the highest weren't climbed. No path was tried on which the atom stays behind in place of one of the sheet's, so a lower route may exist.", "lab_check": "The barriers are unchecked, as we found no measured one for a metal's passage through a known opening. Against related measurements, mostly on supported sheets or bulk crystals, r²SCAN+rVV10 missed two of our marks. Taking a top under the free atom's energy plus 0.3 eV as passable, it gave 4 of 5 reported outcomes (3 of them inferred with DFT's help), but not the only one that was blocked, Au at bilayer silica. For K on graphene it gave a binding 46% (0.46 eV) stronger, and a height just over 7% lower, than those on graphite, against marks of 25% and 7%. It met our marks on 6 bond lengths in graphene's holes (1.2% off on average; 4 are EXAFS fits of N-doped carbon powders) and on adatoms' sites and magnetism (5 of 6 right, but not Co's site).", "known_errors": "The search can miss a lower path or minimum. A second one, with other random starts and twice the effort, moved 5 of 58 random cases' barriers by over 0.1 eV: one down by 0.4 eV (53%), and four up by 8 to 14%. Another learned potential led DFT to a barrier over 0.1 eV lower in 2 of 27 (by 4 to 5%), and to such a deeper minimum in 1 of 28 (by 7% of its binding). Cells about twice as large moved 10 barriers by 0.05 eV on average (1.5% of their mean, but 45% of the smallest), and their binding energies by up to 7%, though the cases that depend most on the k-mesh weren't among them. In 4 cases VASP, on the same structures, differed by up to 0.02 eV in the barrier (at most 8%) and up to 0.13 eV in the binding energy (29% of that one).", "definitions": "A minimum counts if the guest has pulled none of the sheet's atoms from its place, or else only where no other was found. A landing is the lowest such one that an atom dropped from that side relaxed into, which can lie within the sheet, or at which the proposed paths stopped at over 2.8 Å from the middle on that side, if the way from there has the same top. A barrier is the path's top over that landing, so it leaves out the energy to get away again afterwards. The binding energy is the free atom's and the empty sheet's, less that of the deepest minimum that counts, which needn't lie on the path. A height is over the sheet's middle plane, as that lies about the atom. The solid metal is bcc V. An atom is out of its place if it has lost over half of its bonds or, except at a landing, if the guest has taken its site. Such exchanges weren't searched for, and can lie much deeper.", "empty_sheet": {"cell": "Ga32S32", "unstrained_lattice_constant_A": 3.577, "faces_are_alike": true, "widest_straight_channel_radius_to_the_nuclei_A": 2.06, "cell_moment_muB": {"r²SCAN+rVV10": 0.0, "HSE06+rVV10": 0.0, "rev-vdW-DF2": 0.0, "RPBE": 0.0}, "highest_filled_and_lowest_empty_level_from_the_upper_vacuum_eV": {"r²SCAN+rVV10": [-6.58, -3.68], "HSE06+rVV10": [-6.94, -3.62]}}, "free_atom_moment_muB": {"r²SCAN+rVV10": 5.0, "HSE06+rVV10": 5.0, "rev-vdW-DF2": 5.0, "RPBE": 5.0}, "outcome": "A trap lies on the path, out of which the atom has to climb about 1.5 eV in r²SCAN+rVV10, more than the barrier from above. In r²SCAN+rVV10 the cell's moment is 1 μB at the upper landing and 3 at the top, so the barrier assumes that the spin changes freely on the way.", "energies": {"barrier_from_above_eV": {"r²SCAN+rVV10": 0.81, "HSE06+rVV10": 0.78, "rev-vdW-DF2": 0.85, "RPBE": 1.0}, "binding_energy_eV": {"r²SCAN+rVV10": 2.24, "HSE06+rVV10": 2.0, "rev-vdW-DF2": 2.49, "RPBE": 1.87}, "top_over_the_free_atom_eV": {"r²SCAN+rVV10": -0.7, "HSE06+rVV10": -0.41, "rev-vdW-DF2": -1.1, "RPBE": -0.4}, "top_over_the_deepest_minimum_eV": {"r²SCAN+rVV10": 1.55, "HSE06+rVV10": 1.59, "rev-vdW-DF2": 1.39, "RPBE": 1.46}, "deepest_minimum_over_the_solid_metal_eV": {"r²SCAN+rVV10": 2.67}, "top_over_the_solid_metal_eV": {"r²SCAN+rVV10": 4.21}}, "agreement": {"barrier_from_above": "The 4 functionals span 0.22 eV (27% of r²SCAN+rVV10's value), and agree on the sign.", "binding_energy": "The 4 functionals span 0.62 eV (28% of r²SCAN+rVV10's value), and agree on the sign.", "top_over_the_free_atom": "The 4 functionals span 0.70 eV (100% of r²SCAN+rVV10's value), and agree on the sign."}, "landing_from_above": {"height_A": 3.27, "nearest_neighbours_A": {"S": [2.33, 2.34, 2.34], "Ga": [2.36]}, "guest_hirshfeld_moment_muB": 1.82, "guest_bader_charge_e": 1.17, "sheet_bonds_opened": ["Ga–S from 2.33 to 3.44 Å", "Ga–S from 2.33 to 2.89 Å", "Ga–S from 2.33 to 2.89 Å"], "largest_move_of_a_sheet_atom_A": 0.84, "cell_moment_muB": {"r²SCAN+rVV10": 1.0, "HSE06+rVV10": 1.0, "rev-vdW-DF2": 1.0, "RPBE": 1.0}, "highest_filled_and_lowest_empty_level_from_the_upper_vacuum_eV": {"r²SCAN+rVV10": [-4.64, -4.13], "HSE06+rVV10": [-4.81, -3.79]}}, "deepest_minimum": {"height_A": 0.0, "nearest_neighbours_A": {"S": [2.39, 2.39], "Ga": [2.56, 2.56, 2.56, 2.56, 2.56, 2.56]}, "guest_hirshfeld_moment_muB": 2.89, "guest_bader_charge_e": 0.69, "largest_move_of_a_sheet_atom_A": 0.16, "cell_moment_muB": {"r²SCAN+rVV10": 5.0, "HSE06+rVV10": 5.0, "rev-vdW-DF2": 5.0, "RPBE": 5.0}, "highest_filled_and_lowest_empty_level_from_the_upper_vacuum_eV": {"r²SCAN+rVV10": [-4.78, -4.06], "HSE06+rVV10": [-4.85, -3.95]}}, "top_of_the_path": {"height_A": 1.48, "nearest_neighbours_A": {"S": [2.36, 2.39, 2.5], "Ga": [2.37, 2.39, 2.67, 2.95]}, "guest_hirshfeld_moment_muB": 2.36, "guest_bader_charge_e": 1.01, "sheet_bonds_opened": ["Ga–S from 2.33 to 3.41 Å"], "largest_move_of_a_sheet_atom_A": 0.77, "cell_moment_muB": {"r²SCAN+rVV10": 3.0, "HSE06+rVV10": 3.0, "rev-vdW-DF2": 3.0, "RPBE": 3.0}, "highest_filled_and_lowest_empty_level_from_the_upper_vacuum_eV": {"r²SCAN+rVV10": [-5.13, -4.28], "HSE06+rVV10": [-5.31, -3.97]}, "energy_of_bending_the_sheet_alone_eV": 3.31}, "path": {"about": "From above to below, in r²SCAN+rVV10, without the finer mesh. Energies count from the landing from above, and the images' include the smearing's entropy.", "steps": [{"minimum_eV": 0.0, "height_A": 3.27, "nearest_neighbours_A": {"S": [2.33, 2.34, 2.34], "Ga": [2.36]}}, {"hop": "climbed", "top_eV": 0.56, "images_height_A": [3.27, 3.28, 3.01, 3.26, 3.55], "images_eV": [0.11, -0.27, -0.16, 0.56, 0.49], "images_cell_moment_muB": [3.0, 3.0, 3.0, 5.0, 5.0], "its_dips_relaxed": [{"minimum_eV": -0.33, "height_A": 3.26, "nearest_neighbours_A": {"S": [2.32, 2.45, 2.45], "Ga": [2.36]}}]}, {"minimum_eV": 0.49, "height_A": 3.55, "nearest_neighbours_A": {"S": [2.41, 2.41, 2.49], "Ga": [2.74]}}, {"hop": "climbed", "top_eV": 0.56, "images_height_A": [3.55, 3.26, 2.88, 2.81, 2.97], "images_eV": [0.49, 0.56, -0.18, -0.17, -0.3], "images_cell_moment_muB": [5.0, 5.0, 3.0, 3.0, 3.0]}, {"minimum_eV": -0.3, "height_A": 2.97, "nearest_neighbours_A": {"S": [2.2, 2.54, 2.54], "Ga": [2.56, 2.56]}}, {"hop": "climbed", "top_eV": 0.82, "images_height_A": [2.97, 2.75, 1.48, 0.89, 0.92, 0.99, 0.87, 0.17, 0.0], "images_eV": [-0.3, -0.16, 0.82, 0.42, 0.35, 0.4, 0.36, 0.1, -0.66], "images_cell_moment_muB": [3.0, 3.0, 3.0, 3.0, 3.0, 3.0, 3.0, 3.0, 5.0], "its_dips_relaxed": [{"minimum_eV": 0.32, "height_A": 0.75, "nearest_neighbours_A": {"Ga": [2.35, 2.36, 2.5, 2.59, 2.59], "S": [2.63, 2.63, 2.71]}}]}, {"minimum_eV": -0.66, "height_A": 0.0, "nearest_neighbours_A": {"S": [2.39, 2.39], "Ga": [2.56, 2.56, 2.56, 2.56, 2.56, 2.56]}}, {"hop": "a copy of another by symmetry", "top_eV": 0.82, "images_height_A": [-0.0, -0.17, -0.87, -0.99, -0.92, -0.89, -1.48, -2.75, -2.97], "images_eV": [-0.66, 0.1, 0.36, 0.4, 0.35, 0.42, 0.82, -0.16, -0.3], "images_cell_moment_muB": [5.0, 3.0, 3.0, 3.0, 3.0, 3.0, 3.0, 3.0, 3.0], "its_dips_relaxed": [{"minimum_eV": 0.32, "height_A": -0.75, "nearest_neighbours_A": {"Ga": [2.35, 2.36, 2.5, 2.59, 2.59], "S": [2.63, 2.63, 2.71]}}]}, {"minimum_eV": -0.3, "height_A": -2.97, "nearest_neighbours_A": {"S": [2.2, 2.54, 2.54], "Ga": [2.56, 2.56]}}, {"hop": "a copy of another by symmetry", "top_eV": 0.56, "images_height_A": [-2.97, -2.81, -2.88, -3.26, -3.55], "images_eV": [-0.3, -0.17, -0.18, 0.56, 0.49], "images_cell_moment_muB": [3.0, 3.0, 3.0, 5.0, 5.0]}, {"minimum_eV": 0.49, "height_A": -3.55, "nearest_neighbours_A": {"S": [2.41, 2.41, 2.49], "Ga": [2.74]}}, {"hop": "a copy of another by symmetry", "top_eV": 0.56, "images_height_A": [-3.55, -3.26, -3.01, -3.28, -3.27], "images_eV": [0.49, 0.56, -0.16, -0.27, 0.11], "images_cell_moment_muB": [5.0, 5.0, 3.0, 3.0, 3.0], "its_dips_relaxed": [{"minimum_eV": -0.33, "height_A": -3.26, "nearest_neighbours_A": {"S": [2.32, 2.45, 2.45], "Ga": [2.36]}}]}, {"minimum_eV": 0.0, "height_A": -3.27, "nearest_neighbours_A": {"S": [2.33, 2.34, 2.34], "Ga": [2.36]}}], "higher_paths_tops_eV": [0.93, 0.93]}, "structures": {"about": "Cartesian positions in Å, from r²SCAN+rVV10, of the guest and of 24 of the sheet's atoms about its way.", "cell": [[14.308, 0.0, 0.0], [-7.154, 12.391, 0.0], [0.0, 0.0, 19.0]], "empty": ["Ga 0.00 2.07 1.22", "Ga 0.00 2.07 -1.22", "S 1.79 1.03 2.29", "S 1.79 1.03 -2.29", "S 0.00 4.13 2.29", "S 0.00 4.13 -2.29", "Ga 1.79 -1.03 1.22", "Ga 1.79 -1.03 -1.22", "S 3.58 -2.07 2.29", "S 3.58 -2.07 -2.29", "Ga 3.58 2.07 1.22", "Ga 3.58 2.07 -1.22", "S -3.58 -2.07 2.29", "S -3.58 -2.07 -2.29", "Ga -3.58 2.07 1.22", "Ga -3.58 2.07 -1.22", "S -1.79 1.03 2.29", "S -1.79 1.03 -2.29", "Ga 0.00 -4.13 1.22", "Ga 0.00 -4.13 -1.22", "Ga -1.79 -1.03 1.22", "Ga -1.79 -1.03 -1.22", "S 0.00 -2.07 2.29", "S 0.00 -2.06 -2.29"], "landing_from_above": ["V -0.05 2.09 2.93", "Ga -0.52 2.36 0.63", "Ga -0.01 2.07 -1.67", "S 1.95 0.94 2.56", "S 1.87 0.99 -2.47", "S 0.06 4.41 2.59", "S 0.02 4.24 -2.52", "Ga 1.79 -0.98 1.25", "Ga 1.79 -0.98 -1.21", "S 3.57 -2.07 2.29", "S 3.57 -2.06 -2.25", "Ga 3.53 2.04 1.25", "Ga 3.53 2.03 -1.21", "S -3.58 -2.10 2.27", "S -3.57 -2.07 -2.26", "Ga -3.52 2.03 1.25", "Ga -3.50 2.01 -1.21", "S -2.00 0.84 2.59", "S -1.87 0.96 -2.52", "Ga 0.02 -4.16 1.23", "Ga 0.02 -4.15 -1.21", "Ga -1.80 -1.04 1.23", "Ga -1.79 -0.99 -1.24", "S 0.00 -2.07 2.27", "S 0.01 -2.07 -2.24"], "deepest_minimum": ["V -1.79 1.03 0.00", "Ga 0.13 2.14 1.29", "Ga 0.13 2.14 -1.29", "S 1.83 1.02 2.35", "S 1.83 1.02 -2.35", "S 0.01 4.17 2.35", "S 0.01 4.17 -2.35", "Ga 1.77 -1.02 1.22", "Ga 1.77 -1.02 -1.22", "S 3.57 -2.06 2.28", "S 3.57 -2.06 -2.28", "Ga 3.58 2.06 1.22", "Ga 3.58 2.06 -1.22", "S -3.61 -2.10 2.35", "S -3.61 -2.10 -2.34", "Ga -3.70 2.14 1.29", "Ga -3.70 2.14 -1.29", "S -1.79 1.03 2.39", "S -1.79 1.03 -2.39", "Ga 0.01 -4.13 1.22", "Ga 0.01 -4.13 -1.22", "Ga -1.79 -1.18 1.29", "Ga -1.79 -1.17 -1.29", "S 0.03 -2.10 2.34", "S 0.03 -2.10 -2.34"], "top_of_the_path": ["V -0.34 0.19 1.54", "Ga -0.04 2.45 0.87", "Ga 0.22 2.32 -1.52", "S 1.82 0.96 2.19", "S 1.88 0.99 -2.48", "S 0.03 4.22 2.27", "S 0.02 4.35 -2.66", "Ga 1.94 -1.15 1.15", "Ga 1.86 -1.02 -1.29", "S 3.61 -2.13 2.32", "S 3.63 -2.07 -2.37", "Ga 3.54 2.08 1.08", "Ga 3.60 2.06 -1.35", "S -3.91 -2.33 2.49", "S -3.43 -1.94 -2.01", "Ga -3.54 1.95 1.39", "Ga -3.48 2.06 -1.07", "S -2.24 0.73 2.83", "S -1.69 1.09 -2.20", "Ga 0.00 -4.17 1.26", "Ga 0.02 -4.13 -1.18", "Ga -2.22 -1.27 1.62", "Ga -1.62 -0.84 -0.91", "S 0.05 -2.13 2.39", "S -0.03 -2.03 -2.16"]}, "run_times": ["relaxation with r²SCAN+rVV10 in our DFT code (4 atoms): 8 s on 8 vCPUs (AMD EPYC).", "starting structures, relaxed by the learned potential PET-MAD-S 1.6 (64 atoms): 28 s on 4 vCPUs (AMD EPYC).", "r²SCAN+rVV10 relaxations in our DFT code, with searches for lower electronic states, 15 runs (64 to 65 atoms): 24 to 3,189 s each on 16 vCPUs (AMD EPYC, Intel Xeon).", "a search for resting places and paths, by the learned potential PET-MAD-S 1.6 (65 atoms): 573 s on 8 vCPUs (Intel Xeon).", "r²SCAN+rVV10 climbing elastic band in our DFT code, with a search for lower electronic states at its top, 9 runs (65 atoms): 741 to 2,512 s each on 16 vCPUs (AMD EPYC, Intel Xeon).", "single points in our DFT code, with searches for lower electronic states, by r²SCAN+rVV10, rev-vdW-DF2, RPBE, 5 runs (1 to 65 atoms): 180 to 1,216 s each on 16 vCPUs (AMD EPYC, Intel Xeon).", "HSE06+rVV10 single point in our DFT code, started from r²SCAN+rVV10's, with searches for lower electronic states, 3 runs (65 atoms): 20 to 35 s each on one H100.", "single points in our DFT code, with searches for lower electronic states, by r²SCAN+rVV10 (64 atoms): 59 s on 16 vCPUs (Intel Xeon).", "HSE06+rVV10 single point in our DFT code, started from r²SCAN+rVV10's, with searches for lower electronic states, 2 runs (1 to 64 atoms): 19 s each on one H200.", "r²SCAN+rVV10 relaxation of the solid metal in our DFT code (1 atoms): 21 s on 8 vCPUs (AMD EPYC)."]}